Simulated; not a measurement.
{"formula": "Cs3PaNp2S6", "space_group": "C2/m", "property": "electric field gradients and quadrupole couplings", "method": {"name": "r²SCAN+rVV10", "program": "dft", "known_error": "In our tests on 74 crystals, none a known magnet or with a U, 83 quadrupole couplings lay typically 10% from the measured ones, but small ones can be far off, and in four salts with nearly degenerate d orbitals Fe's Mössbauer splittings were mostly 1.6 to 3 times too large."}, "notes": ["The gradients are for atoms at rest. Vzz is the tensor's principal value of largest size. A coupling is the size of eQVzz/h, for the isotope's tabulated quadrupole moment Q (Stone, IAEA, INDC(NDS)-0833, 2021). A site's number counts its element's sites in the structure's order.", "Spin–orbit coupling is left out, which can move the gradients at and beside Pa and Np. In our tests it moved some heavy elements' by next to nothing, and Bi's in Bi₂Se₃ by over half.", "The gradients are those of the magnetic state, whose order, uneven filling of the orbitals or slight distortion can give a site a gradient or an asymmetry that the structure's symmetry forbids. Where it makes a site's atoms differ, the largest is given. An NQR line leaves out the hyperfine field of that order, which would split it.", "The remaining notes are on the crystal's structure and ground state.", "Few compounds of Pa have been made, so a missing competing phase is likelier than usual.", "A partly filled 5f shell has several states in r²SCAN, and a calculation can end in one that is up to 0.1 eV per atom above the lowest, with another gap and another ranking of the magnetic orders.", "The ground state's moments on protactinium and neptunium are the spins alone, without the orbital moments that spin–orbit coupling brings. The real moments on protactinium and neptunium, and their order, may be quite different, or they may vanish.", "r²SCAN puts the filled 5f levels of protactinium and neptunium too high and the empty ones too low, which can close a gap.", "r²SCAN+rVV10 can give a metal moments that are too large, or that the real one lacks, and can choose the wrong order."], "caution": "Some of these results are doubtful; see the notes after them.", "values": {"sites": {"Cs1": {"Vzz_1e21_V_per_m2": -15.8, "asymmetry": 0.0, "isotope": "133Cs", "quadrupole_coupling_size_MHz": 1.31, "highest_NQR_line_MHz": 0.281}, "Cs2": {"Vzz_1e21_V_per_m2": -15.8, "asymmetry": 0.04, "isotope": "133Cs", "quadrupole_coupling_size_MHz": 1.31, "highest_NQR_line_MHz": 0.281}, "Pa": {"Vzz_1e21_V_per_m2": null}, "Np": {"Vzz_1e21_V_per_m2": null}, "S1": {"Vzz_1e21_V_per_m2": -0.59, "asymmetry": 0.81, "Vzz_axis": "towards a neighbouring Pa", "isotope": "33S", "quadrupole_coupling_size_MHz": 0.982, "highest_NQR_line_MHz": 0.542}, "S2": {"Vzz_1e21_V_per_m2": -0.33, "asymmetry": 0.42, "Vzz_axis": "towards a neighbouring Pa", "isotope": "33S", "quadrupole_coupling_size_MHz": 0.549, "highest_NQR_line_MHz": 0.283}}}, "structure": {"cell": {"a": 7.154, "b": 12.408, "c": 8.404, "beta": 106.4}, "sites": [["Cs", "2a", 0, 0, 0], ["Cs", "4g", 0, 0.3313, 0], ["Pa", "2d", 0, 0.5, 0.5], ["Np", "4h", 0, 0.1668, 0.5], ["S", "4i", 0.2378, 0, 0.6879], ["S", "8j", 0.2259, 0.3367, 0.6868]], "relaxed_in": "r²SCAN+rVV10", "starting_structure": "a calculated one from the Alexandria database"}, "ground_state": {"method": "r²SCAN+rVV10", "program": "dft", "energy_above_hull_meV_per_atom": 9, "magnetic_order": "antiferromagnetic"}, "notes_on_the_results": {"notes": ["In 10²¹ V/m², Vzz comes out as +10.1 (asymmetry 0.34) at Pa and +13.1 (asymmetry 0.35) at Np. That isn't given as a value, since the f shell may be partly filled, and this calculation can't be relied on for which of its orbitals are filled.", "By Löwdin's projections, S1's p orbital along the axis of Vzz holds 1.54 electrons, and the two across it 1.54 each on average; S2's p orbital along the axis of Vzz holds 1.53 electrons, and the two across it 1.54 each on average. These counts move charge from anions to cations, so they compare only between sites with like neighbours, and to about 0.03 electron. In our tests an imbalance of under 0.2 electron followed the gradient poorly.", "At Cs1 and Cs2, a coarser mesh of k-points may change the gradient by up to a quarter, or by 0.04 × 10²¹ V/m² where it is small.", "Where the asymmetry is near 1, Vzz's sign and axis say little."]}, "run_times": {"this_property": ["r²SCAN+rVV10 single point with electric field gradients, 2 runs (24 atoms, spin-polarised): 7.7 min (147 k-points) and 8.3 min (324 k-points) on 16 vCPUs.", "r²SCAN+rVV10 single point (24 atoms, 144 k-points, spin-polarised): 9.6 min on 16 vCPUs (Intel Xeon).", "Together these used 6.8 vCPU-hours."]}}